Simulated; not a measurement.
{"formula": "Ba5OSe4", "space_group": "I4", "property": "Seebeck coefficient against doping and temperature", "of": {"carriers": "electrons"}, "method": {"name": "Boltzmann equation at a constant relaxation time, on r²SCAN's bands with spin–orbit coupling and without rVV10", "program": "The DFT code and BoltzTraP2 26.3.1", "known_error": "In our only tests with gaps over 1 eV in r²SCAN, on three oxides and TiCoSb, whose gaps reach 2.2 eV, it fell short of all 14 measured coefficients, typically by a third."}, "notes": ["BoltzTraP2 interpolated the bands from 233 k-points that symmetry leaves distinct, and misses further points near the edges by about 1 meV.", "Each mass is that of one parabolic band with as many electrons and the same conductivity or Seebeck coefficient.", "The values without an axis are for grains of all orientations side by side.", "While one sign of carrier conducts, the coefficient depends on how the relaxation time changes with energy, and not on its length. The second set of values has scattering in proportion to the density of states, which in doped crystals missed measurements by more, nearly always falling short, and sometimes had the wrong sign.", "The highest power factor is sought among the dopings of 10¹⁷ to 10²¹ per cm³ that give the coefficient the carriers' own sign, and leave the Fermi level within 0.5 eV of the gap.", "Doping only moves the Fermi level in the static crystal's bands, which is crude at 10²¹ per cm³. Phonon drag and polarons are left out, and whether the crystal can be so doped or so heated isn't calculated.", "The remaining notes are on the crystal's structure and ground state.", "The gap in r²SCAN+rVV10 is typically 20 to 30% too narrow, by our tests."], "structure": {"cell": {"a": 10.071, "c": 6.557}, "sites": [["Ba", "2a", 0, 0, 0], ["Ba", "8c", 0.0894, 0.2741, 0.4414], ["O", "2a", 0, 0, 0.3828], ["Se", "8c", 0.093, 0.3008, 0.9374]], "relaxed_in": "r²SCAN+rVV10", "starting_structure": "a calculated one from the Alexandria database"}, "values": {"net_doping_per_cm3": [1e+18, 1e+19, 1e+20, 1e+21], "seebeck_coefficient_microvolt_per_K": {"300 K": [-496, -306, -147, -33], "600 K": [-608, -411, -222, -69], "900 K": [-662, -464, -270, -102]}, "seebeck_coefficient_with_scattering_by_density_of_states_microvolt_per_K": {"300 K": [-388, -200, -80, -30], "600 K": [-520, -325, -156, -53], "900 K": [-595, -398, -213, -77]}, "seebeck_coefficient_by_axis_microvolt_per_K": {"a": {"300 K": [-480, -290, -135, -24], "600 K": [-589, -392, -205, -59], "900 K": [-643, -445, -252, -92]}, "c": {"300 K": [-550, -356, -176, -42], "600 K": [-646, -448, -252, -80], "900 K": [-691, -493, -296, -112]}}, "conductivity_over_relaxation_time_1e18_per_ohm_m_s": {"300 K": [0.049, 0.48, 4.6, 34], "600 K": [0.044, 0.44, 4.2, 34], "900 K": [0.04, 0.4, 3.9, 34]}, "conductivity_over_relaxation_time_by_axis_1e18_per_ohm_m_s": {"a": {"300 K": [0.056, 0.55, 4.8, 26], "600 K": [0.044, 0.44, 4.1, 26], "900 K": [0.037, 0.37, 3.5, 26]}, "c": {"300 K": [0.034, 0.35, 4.3, 50], "600 K": [0.044, 0.44, 4.6, 50], "900 K": [0.047, 0.47, 4.8, 49]}}, "fermi_level_above_the_conduction_band_bottom_eV": {"300 K": [-0.07, -0.01, 0.08, 0.28], "600 K": [-0.22, -0.1, 0.04, 0.27], "900 K": [-0.39, -0.21, -0.02, 0.26]}, "conductivity_mass_in_electron_masses": {"300 K": [0.58, 0.58, 0.61, 0.83], "600 K": [0.64, 0.65, 0.66, 0.83], "900 K": [0.7, 0.7, 0.72, 0.84]}, "seebeck_mass_in_electron_masses": {"300 K": [1.0, 1.1, 1.3, 1.1], "600 K": [1.2, 1.2, 1.2, 1.2], "900 K": [1.2, 1.2, 1.2, 1.2]}, "highest_power_factor_over_relaxation_time_1e10_W_per_m_K2_s": {"300 K": 10, "600 K": 24, "900 K": 38}, "doping_at_that_power_factor_per_cm3": {"300 K": 1e+20, "600 K": 2e+20, "900 K": 4e+20}, "seebeck_coefficient_at_that_power_factor_microvolt_per_K": {"300 K": -126, "600 K": -156, "900 K": -156}, "gap_of_these_bands_eV": 2.32}, "ground_state": {"method": "r²SCAN+rVV10", "program": "dft", "energy_above_hull_meV_per_atom": 85, "magnetic_order": "none"}, "notes_on_the_results": {"notes": ["The bands have a gap of 2.32 eV, against a gap of 2.44 eV without spin–orbit coupling.", "Within 0.3 eV of their bottom, the conduction bands have minima at the zone-boundary point k = (1, 0, 0) (one valley) and at the zone-boundary point k = (0.5, 0.5, 0) (2 valleys, 0.05 eV higher). Here k is in the reciprocal axes of the conventional cell. Valleys with a barrier of under 15 meV between them count as one."]}, "run_times": {"this_property": ["r²SCAN single point, 2 runs (10 atoms): 12 s (32 k-points) and 20 s (108 k-points) on 4 vCPUs (AMD EPYC).", "r²SCAN single point with band energies, 6 runs (10 atoms, 32 k-points): from 13 s (bands at 6 k-points) to 28 s (bands at 37 k-points) on 4 vCPUs (AMD EPYC), summing to 1.8 min.", "r²SCAN+SOC single point with band energies, 3 runs (10 atoms, 32 k-points): from 31 s (bands at 20 k-points) to 2.1 min (bands at 120 k-points) on 16 vCPUs (Intel Xeon), summing to 4.3 min.", "BoltzTraP2, band interpolation and Boltzmann transport (10 atoms, 34 bands, 233 irreducible k-points): 7 s on 4 vCPUs (AMD EPYC).", "BoltzTraP2, band interpolation and search for valleys (10 atoms, 34 bands, 233 irreducible k-points): 3 s on 4 vCPUs (AMD EPYC).", "Together these used 78 vCPU-minutes."]}}